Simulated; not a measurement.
{"molecule": "MgCp2(NH3)", "what": "The cross section and rate for the ionisation of amminebis(cyclopentadienyl)magnesium by electrons, with its polarisability, in the gas", "formula": "C10H13MgN", "ligands": {"Cp": "cyclopentadienyl", "NH3": "ammine"}, "about": "Each species is calculated as one molecule in vacuum, in its lowest form found. Molecules are chosen to fill series, and some have never been made.", "method": {"structure": "The lowest form found of the neutral, a singlet, from starts that the learned potential OrbMol-v2 proposed. It was relaxed in ωB97X-D3(BJ), in PySCF.", "cross_section": "The binary-encounter-Bethe (BEB) model of Kim and Rudd (Phys. Rev. A 50, 3954), a formula with no fitted constant, on the binding and kinetic energies of Hartree–Fock orbitals from PySCF 2.15.1. Those are in def2-TZVP. The level with the largest share (100%) of the orbital that ωB97X-D3(BJ)'s ion lacks is moved to ωB97M-V's vertical ionisation energy, as is any that lies above that, and the others keep Hartree–Fock's energies, which are often too deep. The rates depend strongly on those levels, so they're rougher than the peak. It's the total over all the ions that a collision gives, but leaves out excitation followed by autoionisation. Orbitals of like energies are listed together. Atoms beyond Ne have that basis uncontracted, and SBKJC core potentials, after Huo and Kim (Chem. Phys. Lett. 319, 576). Ionisation from those cores is left out.", "on_G₀W₀'s_levels": "The same sum, on ωB97X-D3(BJ)'s orbitals in that basis, with their binding energies from PySCF's G₀W₀ (density-fitted, by analytic continuation), and with no level moved. Each estimates a band of the photoelectron spectrum, without spin–orbit coupling, though beyond about 20 eV a real band often breaks up into satellites. Levels that DFT puts deeper than 40 eV only keep DFT's energies, and are marked so. A level's make-up is Löwdin's, in the free atoms' orbitals.", "dipole_and_polarisability": "ωB97M-V without its VV10 term, in PySCF, with all electrons in x2c-TZVPPall and diffuse functions. The polarisability is the electronic part alone, from the dipole in small static fields."}, "checks_against_measurements": ["On 13 measured peak cross sections of main-group molecules (etchants, CO2 and halides of Si, Ga, Ge and Sn), BEB on Hartree–Fock's levels is off by a mean of 1.54 Å² (20.6%), and it misses the limits that were set beforehand (20% in values, 50% in their differences, and 85% of those with the right sign). Its mean signed error is -9.8%, and its largest is 3.71 Å². Its differences between related molecules are 38% off, and 10 of the 11 that are clearly not zero have the right sign. On those 13, BEB on G₀W₀'s levels is off by 22.7%, and misses the limits too. On 7 more (alcohols, oxides of nitrogen and C2H2), which are too few to judge, the two are off by 12.5% and 20.6%, or 16.1% and 19.5% with a rough value for SiMe4.", "The rates, and the cross sections away from the peak, aren't checked.", "On 240 measured photoelectron bands up to 20 eV, of 50 small closed-shell molecules with no metal (matched in order), G₀W₀ is off by a mean of 0.24 eV (1.6%) and at most 1.0 eV, which passes the limit of 3% that was set beforehand. On 58 measured first bands of closed shells, many with heavy atoms, G₀W₀ is off by a mean of 0.15 eV (1.3%) and at most 0.5 eV, which passes the limit of 3% that was set beforehand. Radicals' aren't checked.", "On 16 measured polarisabilities (of hydrides, halides, three metallocenes and OsO4), ωB97M-V is off by a mean of 0.31 Å³ (3.6%), which passes the limit of 6% that was set beforehand, as do its trends. It had no case like this one, so this counts as unchecked."], "vertical_ionisation_energy_eV": {"ωB97M-V": 7.53, "PBE0-D3(BJ)": 7.18, "r²SCAN-D4": 7.03, "B2GP-PLYP-D3(BJ)": 7.37}, "Hartree–Fock_orbitals_[binding_eV,kinetic_eV,electrons]": [[7.5, 30.5, 2, "moved to the ionisation energy"], [7.7, 29.3, 2], [8.4, 28.3, 2], [8.6, 25.7, 2], [13.6, 25.2, 2], [13.7, 35.9, 10], [14.3, 34.2, 8], [15.3, 28.1, 2], [18.5, 26.7, 4], [18.9, 35.3, 4], [19.5, 35.0, 8], [25.4, 40.8, 8], [31.1, 37.7, 4], [32.9, 48.9, 2], [304.9, 435.9, 20], [424.6, 601.8, 2]], "BEB_cross_section_Å²": {"8 eV": 0.2, "10 eV": 1.96, "12 eV": 3.79, "15 eV": 6.56, "20 eV": 12.2, "30 eV": 20.5, "50 eV": 27.2, "70 eV": 28.3, "100 eV": 27.2, "200 eV": 21.3, "500 eV": 12.3, "1000 eV": 7.43}, "its_peak": {"eV": 70, "Å²": 28.3}, "BEB_rate_coefficient_for_Maxwellian_electrons_m³_per_s": {"kT = 2 eV": {"value": 2e-15, "with_the_methods'_highest_and_lowest_ionisation_energies": [2e-15, 2.3e-15]}, "kT = 3 eV": {"value": 1.1e-14, "with_the_methods'_highest_and_lowest_ionisation_energies": [1.1e-14, 1.2e-14]}, "kT = 5 eV": {"value": 5.2e-14, "with_the_methods'_highest_and_lowest_ionisation_energies": [5.2e-14, 5.5e-14]}, "kT = 10 eV": {"value": 2.2e-13, "with_the_methods'_highest_and_lowest_ionisation_energies": [2.2e-13, 2.3e-13]}}, "on_G₀W₀'s_levels": {"G₀W₀_levels_[binding_eV,kinetic_eV,electrons,make-up]": [[7.5, 32.4, 2, "98% C 2p"], [7.7, 31.2, 2, "99% C 2p"], [8.3, 30.3, 2, "95% C 2p"], [8.5, 27.3, 2, "98% C 2p"], [12.5, 28.9, 2, "86% C 2p"], [12.5, 37.0, 8, "78% C 2p"], [12.6, 37.8, 2, "61% N 2p, 31% C 2p"], [12.9, 33.7, 4, "74% C 2p, 22% H 1s"], [13.1, 34.9, 4, "70% C 2p, 27% H 1s"], [13.8, 25.2, 2, "65% C 2p, 24% N 2p"], [16.9, 27.1, 4, "53% C 2p, 30% H 1s"], [17.3, 35.9, 6, "44% C 2p, 25% H 1s"], [17.6, 37.0, 2, "41% N 2p, 29% H 1s"], [17.7, 35.4, 2, "34% C 2p, 26% H 1s"], [18.0, 35.2, 2, "42% N 2p, 29% H 1s"], [21.8, 41.5, 8, "55% C 2s, 30% C 2p"], [26.2, 38.2, 4, "65% C 2s, 24% C 2p"], [29.0, 49.6, 2, "60% N 2s, 35% H 1s"], [278.9, 435.4, 20, "99% C 1s", "DFT's"], [393.3, 601.4, 2, "100% N 1s", "DFT's"]], "BEB_cross_section_Å²": {"8 eV": 0.179, "10 eV": 1.92, "12 eV": 3.69, "15 eV": 7.52, "20 eV": 14.1, "30 eV": 23.6, "50 eV": 30.6, "70 eV": 31.7, "100 eV": 30.3, "200 eV": 23.5, "500 eV": 13.5, "1000 eV": 8.15}, "its_peak": {"eV": 68, "Å²": 31.7}, "BEB_rate_coefficient_for_Maxwellian_electrons_m³_per_s": {"kT = 2 eV": 2.1e-15, "kT = 3 eV": 1.2e-14, "kT = 5 eV": 5.8e-14, "kT = 10 eV": 2.5e-13}, "agreement": "Its first level, at 7.54 eV, is within 1% of ωB97M-V's vertical ionisation energy. Its peak is 12% above that on Hartree–Fock's levels, and its rate at kT = 3 eV is 8% above theirs."}, "in_ωB97M-V": {"dipole_moment_D": 4.7, "mean_polarisability_Å³": 20.2}, "atoms_in_ωB97X-D3(BJ)_Å": "Mg 0.000 0.000 0.000; C 0.870 1.931 -1.244; C 2.040 1.263 -0.810; C 2.035 1.231 0.606; C 0.874 1.921 1.053; C 0.154 2.353 -0.090; H 0.590 2.139 -2.280; H 2.815 0.844 -1.456; H 2.810 0.805 1.246; H 0.589 2.090 2.092; H -0.782 2.912 -0.084; C -1.895 -1.553 -0.242; C -2.389 -0.246 0.016; C -1.972 0.129 1.318; C -1.199 -0.932 1.856; C -1.161 -1.976 0.894; H -2.073 -2.132 -1.151; H -3.009 0.350 -0.655; H -2.192 1.075 1.814; H -0.745 -0.956 2.848; H -0.667 -2.942 1.022; N 1.047 -1.469 -1.261; H 1.986 -1.622 -0.905; H 0.573 -2.364 -1.312; H 1.150 -1.105 -2.204", "run_times": ["ωB97X-D3(BJ) relaxations of a neutral species, with its vibrations, and its single points in four functionals and with spin–orbit coupling, and its ions at that structure, its Hartree–Fock orbitals and its dipole in small fields, in PySCF (25 atoms): 926 s on 16 vCPUs (AMD EPYC).", "ωB97X-D3(BJ) single points of a neutral and its cation, with the neutral's Hartree–Fock orbitals and G0W0 levels, in PySCF (25 atoms): 221 s on 16 vCPUs (Intel Xeon)."]}